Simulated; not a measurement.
{"formula": "Mg6AuIn3", "space_group": "P2_1/m", "property": "orbital make-up of the electronic states", "method": {"name": "r²SCAN, with Löwdin's projections of the states", "program": "our DFT code", "known_error": "In our tests on 61 crystals, our DFT code and VASP agreed within 0.05 eV on a centre and 1 point on a share nine times in ten, but another choice of orbitals often changes a share by 10 to 60% of itself, and typically moves a centre by 0.1 eV, or by 0.3 for an early metal's d and 0.7 for a metal's p."}, "notes": ["Our DFT code projects the states on free atoms' orbitals, made orthogonal by Löwdin's method, and our own script averages over energy, so counts and shares are approximate.", "A shell's centre is the mean energy of the middle 80% of its filled states, over all its element's atoms, and its marks are the means around their 10% and 90% points. Its count includes its share of the bonds, so a formally empty shell has one too.", "Energies are from the Fermi level, and states are counted down to −12 eV, or −17 for In 5s and In 5p. A shell may have gaps between its marks, so its centre is a mean and needn't be a level. Weight in a distant band can pull a mark far out, and the centre too.", "Densities of states are of both spins, and are converged to about 5%, except beside narrow peaks and in dips. Those at the Fermi level are averaged over about 0.1 eV, so beside a steep edge they take in its tail.", "These states are calculated without spin–orbit coupling, which would split Au 5d and In 5p."], "caution": "Some of these results are doubtful; see the notes after them.", "values": {"filled_shells": {"Au 5d": {"electrons_per_atom": 9.8, "centre_eV": -5.23, "lower_mark_eV": -5.7, "upper_mark_eV": -4.5}, "In 5s": {"electrons_per_atom": 1.5, "centre_eV": -5.43, "lower_mark_eV": -8.3, "upper_mark_eV": -1.5}, "In 5p": {"electrons_per_atom": 2.9, "centre_eV": -2.91, "lower_mark_eV": -6.6, "upper_mark_eV": -0.6}}, "states_at_the_fermi_level_per_eV_per_atom": 0.35, "mean_states_per_eV_per_atom_in_ranges_from_the_fermi_level": {"−1.5 to 0 eV": 0.35, "−0.3 to 0 eV": 0.37, "0 to 0.3 eV": 0.35, "0 to 1.5 eV": 0.36}, "shares_at_the_fermi_level_percent": {"In 5p": 36, "In 5s": 8, "Au 5d": 1, "the rest": 54}, "states_at_the_fermi_level_per_eV_per_atom_of_its_element": {"Au 5d": 0.045, "In 5s": 0.094, "In 5p": 0.42}}, "structure": {"cell": {"a": 9.638, "b": 4.46, "c": 10.035, "beta": 93.2}, "sites": [["Mg", "2e", 0.0483, 0.25, 0.4024], ["Mg", "2e", 0.295, 0.25, 0.0105], ["Mg", "2e", 0.3477, 0.25, 0.3069], ["Mg", "2e", 0.4482, 0.25, 0.6094], ["Mg", "2e", 0.6146, 0.25, 0.165], ["Mg", "2e", 0.847, 0.25, 0.8017], ["Au", "2e", 0.5703, 0.25, 0.8662], ["In", "2e", 0.157, 0.25, 0.7135], ["In", "2e", 0.7441, 0.25, 0.4949], ["In", "2e", 0.9491, 0.25, 0.0977]], "relaxed_in": "r²SCAN", "starting_structure": "a calculated one from the Alexandria database"}, "ground_state": {"method": "r²SCAN", "program": "our DFT code", "energy_above_hull_meV_per_atom": 36, "magnetic_order": "none"}, "notes_on_the_results": {"notes": ["Within 1.5 eV of the Fermi level the density of states, per eV and atom and averaged over about 0.1 eV, is highest (0.38) at +1.05 eV. Within 1.5 eV of the Fermi level it is lowest (0.32) at −0.50 eV.", "The rest of the states lies in shells that aren't named, such as most elements' outer s, or in no orbital, as between the atoms. At the Fermi level it is so large that the named shells are a poor description. Most metals' empty p shells aren't projected on, so their neighbours' counts and shares take in part of that weight."]}, "run_times": {"this_property": ["Our DFT code, r²SCAN single point with density of states (20 atoms, 128 k-points, 735-point k-mesh for the density of states): 82 s on 16 vCPUs (AMD EPYC)."]}}